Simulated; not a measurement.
{"formula": "Cs2Hg3I8", "space_group": "Cm", "property": "the gap, split-off energies, and Rashba and valley splittings of an insulator", "method": {"name": "a study of the band edges with spin–orbit coupling, starting from the crystal as relaxed in r²SCAN+rVV10", "program": "dft", "settings": {"functional": "r2SCAN"}, "run_in": "r²SCAN with spin–orbit coupling", "as_run": ["The DFT code calculated the crystal again in r²SCAN with spin–orbit coupling, self-consistently and with no atom moved."], "in_general": "The DFT code finds the band edges self-consistently with spin–orbit coupling, on the ground state's structure. A Rashba or other linear coefficient is half the slope at which the spins' branches part, from where time reversal joins them. In r²SCAN, split-off energies lie typically 5% under the measurements in Carrier and Wei (arXiv:cond-mat/0403409). One giant Rashba splitting matches Sakano's photoemission (arXiv:1205.3005). The gaps are too narrow. The DFT code gives the levels and spins. Our own scripts take their differences and slopes, and take the crystal field out of a split-off energy by Hopfield's model."}, "notes": ["The DFT code calculated the crystal again in r²SCAN with spin–orbit coupling, self-consistently and with no atom moved."], "caution": "Some of these results are doubtful; see the notes after them.", "values": {"band_gap_with_spin–orbit_coupling_in_r²SCAN_in_eV": 1.8, "split-off_energy_of_the_valence_edge_in_r²SCAN_in_eV": null, "spin_splitting_at_the_valence_edge_in_r²SCAN_in_meV": 0, "linear_coefficient_of_the_valence_edge's_spin_splitting_in_r²SCAN_in_eV_Å": 0.09, "share_of_Rashba's_pattern_in_the_valence_edge's_spins_in_r²SCAN_in_%": 5, "share_of_the_valence_edge's_spins_on_one_axis_in_r²SCAN_in_%": 70, "overall_share_of_the_valence_edge's_spins_on_one_axis_in_r²SCAN_in_%": 63, "split-off_energy_of_the_conduction_edge_in_r²SCAN_in_eV": null, "spin_splitting_at_the_conduction_edge_in_r²SCAN_in_meV": 13, "linear_coefficient_of_the_conduction_edge's_spin_splitting_in_r²SCAN_in_eV_Å": 0.28, "share_of_Rashba's_pattern_in_the_conduction_edge's_spins_in_r²SCAN_in_%": 85, "share_of_the_conduction_edge's_spins_on_one_axis_in_r²SCAN_in_%": 84, "overall_share_of_the_conduction_edge's_spins_on_one_axis_in_r²SCAN_in_%": 83, "valley_splitting_of_the_valence_edge_in_r²SCAN_in_meV": 0}, "structure": {"cell": {"a": 7.37, "b": 21.858, "c": 7.665, "beta": 110.16}, "sites": [["Cs", "4b", 0, 0.1309, 0], ["Hg", "2a", 0.2257, 0, 0.5516], ["Hg", "4b", 0.3784, 0.1942, 0.6405], ["I", "2a", 0.3204, 0, 0.9272], ["I", "2a", 0.8759, 0, 0.2753], ["I", "4b", 0.0101, 0.3067, 1.0202], ["I", "4b", 0.4606, 0.3086, 0.4961], ["I", "4b", 0.4777, 0.0943, 0.4646]], "relaxed_in": "r²SCAN+rVV10", "starting_structure": "a calculated one from the Materials Project"}, "notes_on_the_results": {"notes": ["Band gap with the coupling: 1.80 eV, indirect, from Γ to a point near k = (0, 0.08, 0), against 2.06 eV without it. At the conduction edge's k-point the direct gap is only 1.6 meV wider. Here k is in the reciprocal axes of the conventional cell.", "Without the coupling, the valence edge at Γ has three levels within 139 meV. With it, the second pair of levels there lies 125 meV lower than the first, and the third 455 meV lower. The closest fit to one threefold level has a split-off energy of 379 meV. That doesn't count as a value, since without the coupling another level lies only 218 meV beyond them, and may be among those pairs.", "Without the coupling, the conduction edge isn't a threefold level that lies clear of the other bands, so it gets no split-off energy.", "Spins at the valence edge: the band's two branches lie within 1 meV of each other. Near Γ they part by 2αk, with a linear coefficient α of 0.09 eV Å roughly along [1 0 2], 0.07 along [0 1 0], and next to nothing at right angles to both. The spins turn the opposite way to k as k goes round the point, in Dresselhaus's pattern. Their component along any one axis makes up at most 70% of their squared length, with each direction of k weighted by its splitting squared. But the spin–orbit field that splits the branches keeps less to one axis than the spins do, since they follow it more fully along some axes than along others. The field's share, which is the largest α² over the sum of α² along α's three principal axes, is 63%, and counts as the overall share. Rashba's pattern makes up 5% of the spins' squared length, with the same weights.", "Spins at the conduction edge: the band's two branches lie 13 meV apart. The edge lies 0.024 Å⁻¹ from Γ, where time reversal makes them meet, and 2.1 meV lower than the band there. Near Γ they part by 2αk, with a linear coefficient α of 0.28 eV Å along [0 1 0], 0.13 along [3 0 −2], and next to nothing at right angles to both. The spins mix Rashba's pattern with Dresselhaus's. Their component along any one axis makes up at most 84% of their squared length, with each direction of k weighted by its splitting squared. Rashba's pattern makes up 85% of the spins' squared length, with the same weights."]}, "run_times": {"this_calculation": ["r²SCAN single point (13 atoms, 20 k-points): 12 s on 4 vCPUs (AMD EPYC).", "r²SCAN single point (13 atoms, 75 k-points): 31 s on 16 vCPUs (Intel Xeon).", "r²SCAN single point with band energies (13 atoms, 20 k-points, bands at 53 k-points): 18 s on 16 vCPUs (AMD EPYC).", "r²SCAN single point with band energies (13 atoms, 20 k-points, bands at 5 k-points): 22 s on 4 vCPUs (AMD EPYC).", "r²SCAN+SOC single point with band energies (13 atoms, 20 k-points, with a search for the band edges over many further k-points): 1.7 min on 16 vCPUs (AMD EPYC).", "Together these used 43 vCPU-minutes."]}}